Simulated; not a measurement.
{"formula": "Ga7AlAs8", "space_group": "F-43m", "property": "point defect", "of": {"defect": "Sm on Ga's site", "site": ["Ga", "4a", 0, 0, 0]}, "method": {"name": "HSE06 supercell at one k-point, with the atoms relaxed from where r²SCAN left them after a search in PBEsol, and corrected for its size, with r²SCAN's changes of energy in a larger supercell of 128 atoms, with the 4f electrons of Sm held in the core, as many as Sm³⁺ has", "program": "VASP 6.6.1, with our DFT code for the band gap and the permittivities, and pydefect 0.10.1 for the correction", "known_error": "This sort of defect wasn't checked systematically, but donors' levels deeper than 0.1 eV were 0.3 eV from measured ones on average, and anion vacancies' 0.5 eV; any level at which the 4f shell of Sm gains or loses an electron is missing, and so is any charge that needs one; those tests had no larger supercell and no relaxation in the hybrid."}, "notes": ["The 4f electrons of Sm are held in the core, so any band edge, level or trapping that they would bring is left out.", "An electron that might trap itself beside it wasn't sought. Only the nearest neighbours are listed, so longer bonds may be left out. An element's sites are numbered in the order in which the structure lists them."], "structure": {"cell": {"a": 11.337}, "sites": [["Ga", "4a", 0, 0, 0], ["Ga", "24g", 0.0002, 0.25, 0.25], ["Al", "4b", 0.5, 0.5, 0.5], ["As", "16e", 0.3751, 0.3751, 0.3751], ["As", "16e", 0.875, 0.875, 0.875]], "relaxed_in": "r²SCAN", "starting_structure": "an ordered model of a disordered alloy, made by putting other elements into a structure from the Materials Project or the Crystallography Open Database and relaxing it with the learned potential PET-OMat"}, "values": {"host_band_gap_eV": 1.46, "stable_charges": [0], "transition_levels": []}, "ground_state": {"method": "r²SCAN", "program": "our DFT code", "energy_above_hull_meV_per_atom": 1, "magnetic_order": "none"}, "notes_on_the_results": {"notes": ["Charges from +2 to −2 were calculated, in a supercell of 64 atoms whose images lie 11.3 Å apart. There, at one mean-value k-point, away from Γ, VASP relaxed 34 defect structures with PBEsol, and then, with r²SCAN, the best at each charge that the defect held. A relaxation stops, often at its first step in the second functional, once it is predicted to gain under 4 meV more in the first or 8 meV in the second, and that gain is counted. One that runs out of steps may have up to 50 meV left. The size correction (after Kumagai and Oba) uses a static permittivity of 13.1. Each of two sites of Ga had its own search through the charges. The numbers here are for the site Ga1, on which the defect costs least in r²SCAN, to within 0.1 eV, in mid-gap.", "VASP then relaxed the perfect cell and two of the defect's structures in HSE06, on the same lattice. The perfect cell's atoms hardly moved. The valence-band top is the perfect cell's highest level, moved by r²SCAN's step from its k-point to the true top, and the gap of 1.5 eV is HSE06's by our DFT code.", "With r²SCAN, VASP also relaxed the states that are stable or nearly so in a larger supercell, of 128 atoms whose images lie 16.0 Å apart, and corrected them likewise. That changed their energies by 0.00 eV at 0. HSE06 wasn't run in that cell, and its energies at those charges are given the same changes.", "The defect is neutral at every Fermi level, with no level found in the gap. No positive state was found to be stable in the gap (though the crossing (+2/0) lies only 0.19 eV inside the valence band). No negative state was found to be stable in the gap.", "Counting from the valence-band top, the study from r²SCAN's energies, in the same gap, has no level in the gap.", "At a charge of 0, it has 4 As at 2.69 to 3.06 Å, where Ga had 4 As at 2.45 Å, and lies 1.0 Å off the site.", "At a charge of +2 it can rearrange, but the best such structure that was found misses being stable by 0.39 eV where it comes nearest: it has 4 As at 2.74 to 2.86 Å, where Ga had 4 As at 2.45 Å, and lies 0.8 Å off the site.", "The defect's own relaxation in HSE06 gained 0.01 eV at +2 and 0.04 eV at 0.", "The levels on the other site are only for information, and are from r²SCAN's energies in the first supercell, counted from HSE06's valence-band top. On Ga2 it costs 0.01 eV less in mid-gap, and has no level in the gap.", "The remaining notes are on the crystal's structure and ground state.", "At its size, the gap in r²SCAN is typically 20 to 40% too narrow, by our tests, and can be under half the real one."]}, "run_times": {"this_property": ["Our DFT code, r²SCAN single point (16 atoms, 3×3×3 k-mesh): 10 s on 4 vCPUs (AMD EPYC).", "Our DFT code, HSE06 single point (16 atoms, 4×4×4 k-mesh): 46 s on 16 vCPUs (AMD EPYC).", "Our DFT code, r²SCAN single point with band energies (16 atoms, 4×4×4 k-mesh, bands at 4 k-points): 15 s on 4 vCPUs (AMD EPYC).", "Our DFT code, r²SCAN DFPT Γ-point phonons, permittivity and Born charges with their ground state (16 atoms, 4×4×4 k-mesh, 7×7×7 k-mesh for the density and further k-points of its own for the field's response): 89 s on 16 vCPUs (AMD EPYC).", "pydefect, finite-size charge corrections, 35 runs: 1 to 3 s each on 4 vCPUs, summing to 76 s.", "Its runs, timed or not, include those on the perfect crystal, and the semilocal search for the defect's structures."]}}